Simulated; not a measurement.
{"formula": "BaAl3", "space_group": "P6_3/mmc", "property": "relaxed structure and formation energy", "method": {"name": "r²SCAN", "program": "dft", "known_error": "On alloys and other crystals with few anions or none in our tests, it missed measured formation enthalpies by 0.05 eV per atom and volumes by 1.5% on average. Its competing phases and elements may have used any of our builds. Put on one zero, their energies agreed within 0.13 meV per atom in nine of ten, but about one magnetic run in fifty ended in another state."}, "notes": ["A learned potential took the relaxation's first steps, and DFT finished it. No distortion of lower symmetry was looked for, except any that an order of spins or orbitals brings, so the crystal may be unstable against one.", "The hull is built from a list of measured and predicted phases of these elements, in the same method. Most of those were relaxed by a learned potential and then loosely by DFT, which in a few left the potential's cell as it was.", "The states at the Fermi level are averaged over about 0.1 eV.", "The formation energy is relative to bcc Ba and fcc Al.", "Our list of phases has no other structure of this formula, so none was compared."], "values": {"formation_energy_eV_per_atom": -0.2, "energy_above_hull_meV_per_atom": 87, "cohesive_energy_eV_per_atom": 3.4, "band_gap_eV": 0.0, "states_at_fermi_level_per_eV_per_atom": 0.79, "unenhanced_sommerfeld_coefficient_mJ_per_K2_per_mol_of_atoms": 1.86, "density_g_per_cm3": 3.3, "volume_Å3_per_atom": 27.45, "magnetic_order": "none", "dimensions_of_bonding": 3, "is_polar": false, "nearest_neighbours_Å": {"Al–Al": 2.75, "Ba–Al": 3.55}, "neighbours": {"Ba": "12 Al (6 at 3.55 and 6 at 3.76 Å)", "Al": "6 Al (2 at 2.75 and 4 at 2.79 Å) and 4 Ba (2 at 3.55 and 2 at 3.76 Å)"}, "lowest_mixture_of_other_formulas": [{"formula": "BaAl4", "space_group": "I4/mmm", "share_of_atoms": 0.653, "formation_energy_eV_per_atom": -0.28, "structure_is_from": "the Materials Project"}, {"formula": "Ba21Al40", "space_group": "P31m", "share_of_atoms": 0.347, "formation_energy_eV_per_atom": -0.298, "structure_is_from": "the Materials Project"}], "energy_above_that_mixture_meV_per_atom": 87}, "structure": {"cell": {"a": 7.444, "c": 4.576}, "sites": [["Ba", "2c", "1/3", "2/3", 0.25], ["Al", "6h", 0.8767, 0.7534, 0.25]], "relaxed_in": "r²SCAN", "before_relaxation": {"source": "a calculated one from the Open Quantum Materials Database", "space_group": "P6_3/mmc", "cell": {"a": 7.403, "c": 4.61}, "sites": [["Ba", "2c", "1/3", "2/3", 0.25], ["Al", "6h", 0.875, 0.75, 0.25]]}}, "notes_on_the_results": {"notes": ["The relaxed crystal is itself among the listed phases, one built by analogy with a form of BaTl₃.", "No moments survive from a start with parallel spins."]}, "run_times": {"relaxation_and_ground_state": ["The learned potential PET-MAD, first guess at the structure, which DFT may not use (8 atoms): 10 s on 4 vCPUs (AMD EPYC).", "r²SCAN single point, 4 runs (8 atoms): from 7 s (200 k-points, light settings) to 15 s (200 k-points, spin-polarised, light settings) on 4 vCPUs (Intel Xeon), summing to 46 s.", "r²SCAN relaxation (8 atoms, 200 k-points, 5 steps): 14 s on 4 vCPUs (Intel Xeon).", "r²SCAN relaxation (8 atoms, 539 k-points, 5 steps): 18 s on 16 vCPUs (Intel Xeon).", "r²SCAN single point with band energies (8 atoms, 243 k-points, bands at 108 k-points): 19 s on 4 vCPUs (Intel Xeon).", "Together these used 11 vCPU-minutes."]}}